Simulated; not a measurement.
{"formula": "CaAgAs", "space_group": "P6_3mc", "property": "electric field gradients and quadrupole couplings", "method": {"name": "r²SCAN", "program": "dft", "known_error": "In our tests on 74 crystals, 83 quadrupole couplings of various elements lay typically 10% from the measured ones, and within 25% four times in five, though small ones can be far off."}, "notes": ["The gradients are for atoms at rest. Vzz is the tensor's principal value of largest size. A coupling is the size of eQVzz/h, for the isotope's tabulated quadrupole moment Q (Stone, IAEA, INDC(NDS)-0833, 2021)."], "caution": "The crystal's structure or ground state is in some doubt; see the notes after the results.", "structure": {"cell": {"a": 4.466, "c": 7.684}, "sites": [["Ca", "2a", 0, 0, 0], ["Ag", "2b", "1/3", "2/3", 0.232], ["As", "2b", "1/3", "2/3", 0.7798]], "relaxed_in": "r²SCAN", "starting_structure": "a calculated one from the Open Quantum Materials Database"}, "values": {"sites": {"Ca": {"Vzz_1e21_V_per_m2": 0.36, "asymmetry": 0.0, "isotope": "43Ca", "quadrupole_coupling_size_MHz": 0.351, "highest_NQR_line_MHz": 0.075}, "Ag": {"Vzz_1e21_V_per_m2": 14.8, "asymmetry": 0.0}, "As": {"Vzz_1e21_V_per_m2": -5.64, "asymmetry": 0.0, "Vzz_axis": "along c", "isotope": "75As", "quadrupole_coupling_size_MHz": 42.4, "highest_NQR_line_MHz": 21.2}}}, "ground_state": {"method": "r²SCAN", "program": "dft", "energy_above_hull_meV_per_atom": 41, "magnetic_order": "none"}, "notes_on_the_results": {"notes": ["By Löwdin's projections, As's p orbital along the axis of Vzz holds 1.50 electrons, and the two across it 1.40 each on average. These counts move charge from anions to cations, so they compare only between sites with like neighbours, and to about 0.03 electron. In our tests an imbalance of under 0.2 electron followed the gradient poorly.", "The remaining notes are on the crystal's structure and ground state.", "The crystal lies 41 meV per atom above another structure of this formula, a measured one (COD 7209305) in space group P-62m.", "In r²SCAN, a gap as narrow as this crystal's is often half the real one, or less."]}, "run_times": {"this_property": ["r²SCAN single point with electric field gradients (6 atoms, 405 k-points): 11 s on 4 vCPUs (Intel Xeon).", "r²SCAN single point (6 atoms, 405 k-points): 16 s on 4 vCPUs (Intel Xeon).", "Together these used 1.8 vCPU-minutes."]}}